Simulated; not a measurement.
{"formula": "K2PtCl4", "space_group": "P4/mmm", "property": "barrier to an ion's migration", "of": {"ion": "Cl", "charge": -1, "mechanism": "vacancy", "path": "the easiest that leads in all three directions"}, "method": {"name": "r²SCAN+rVV10 in a supercell, on paths from nudged elastic bands in the learned potential PET-OMat", "program": "The DFT code, with UPET 0.3.1 and ASE 3.30 for the paths", "known_error": "For halide vacancies in seven simple salts in our tests, plain r²SCAN missed measured barriers by about 0.15 eV on average, and made the fluorides' too low; the highest of those barriers is about 1.0 eV."}, "notes": ["The barrier is the least energy, above the lowest form of one isolated vacancy, at which the hops that were found join into one network in three directions. The energy to make the vacancy, its binding to other defects, and zero-point motion are left out.", "The potential's own figures come from structures that the learned potential PET-OMat relaxed and DFT didn't. The potential was trained on PBE, and has no notion of charge.", "Within one search, any second potential only recalculates the energies, with no atom moved, and its figures aren't given here.", "The search follows a limited number of forms and hops, and can miss a lower path.", "Fixed settings of the search for hops, unless a run says otherwise: BFGS relaxes the defect's forms to 0.015 eV/Å or for 150 steps, whichever comes first. Each hop is first relaxed halfway along, in up to 5 of the roomiest ways past the atoms in between. Only hops that may bear on a barrier, and a few more, get a band, by one of those ways. Another way gets one only if its middle lies below that band's top, so a lower way can be missed. A band starts with 5 to 9 images between its ends, and has springs of 1 eV/Å² and the improved tangent. FIRE moves it to 0.3 eV/Å or for 25 steps, and then, with its top image climbing and looser limits for the others, to 0.04 eV/Å or for 80 steps. A band that passes a resting place is split there. A top image that hasn't settled is then moved on its own, by BFGS. A hop is given up if its ends relax to other places, if over 0.12 eV/Å is left on its top image, or if an atom jumps over 2.2 Å between images. In a larger cell BFGS relaxes each form and saddle to 0.01 eV/Å or for 110 steps, with a saddle kept from moving along its unstable mode, or along its band if none is found. It counts as lost there if its fastest atom's distance to one of its 4 nearest neighbours changes by over 0.3 Å. Any band still running 120 minutes into the search is stopped, and so is any relaxation at 180 minutes.", "Fixed settings of the denser bands in PET-OMat: up to 12 hops that still have no saddle, and may decide the easiest path or the barrier that was asked for, get such bands from two starts, and keep the lower. Those have 7 to 35 images between their ends, whatever number the run has set, and springs of 5 eV/Å². FIRE moves them whole for up to 250 steps, and only then do their top images climb, by BFGS. They are given up 220 minutes into the search, and in this potential the search's other two limits on time are 180 minutes longer than usual.", "Fixed settings of DFT's correction of a hop: it takes up to 10 quasi-Newton steps, which start from the potential's force constants and move no atom over 0.2 Å. They end once the next is predicted to change the energy by under 0.02 eV, or 0.06 after the last that is allowed, and that change is added. A saddle whose first forces reach 0.15 eV/Å (rms) is also tested by a step off it, if any step is left.", "The values leave out spin–orbit coupling.", "The remaining notes are on the crystal's structure and ground state.", "In our tests on compounds of Rh, Ir, Pd, Pt or Au with oxygen or a halogen, the gap in r²SCAN+rVV10 was typically 30 to 50% narrower than HSE06's, which may itself be too wide.", "With spin–orbit coupling a gap in r²SCAN+rVV10 is usually too narrow, so it needn't be nearer the real one than the gap without."], "structure": {"cell": {"a": 6.958, "c": 4.045}, "sites": [["K", "2e", 0, 0.5, 0.5], ["Pt", "1a", 0, 0, 0], ["Cl", "4j", 0.2351, 0.2351, 0]], "relaxed_in": "r²SCAN+rVV10", "starting_structure": "a measured one from the Crystallography Open Database"}, "values": {"barrier_in_all_three_directions_eV": 2.14, "hops_calculated_in_DFT": [{"between": "the plain vacancy and the plain vacancy", "length_Å": 3.69, "direction": "along a", "saddle_above_the_lowest_form_eV": 2.14}], "energy_above_the_lowest_form_eV": {"the form that turned up along a path": 0.0, "the split vacancy": 0.05, "the plain vacancy": 0.54}, "neighbours_of_the_moving_ion": {"at_the_limiting_saddle": "2 K at 2.96 Å and 2 Pt at 3.89 Å", "nearest_other_atom_there": "Cl at 3.91 Å", "nearest_K_there_had_they_not_moved": "2.76 Å", "nearest_K_when_it_is_on_its_lattice_site": "4 at 3.19 Å"}, "by_the_learned_potential_alone": {"barrier_in_all_three_directions_without_size_correction_eV": 1.64, "energies_along_the_limiting_hop_without_size_correction_eV": [0.17, 0.26, 0.56, 1.41, 1.64, 1.31, 0.39, 0.2, 0.19, 0.19, 0.18], "limiting_hop_bows_by_Å": 0.4}}, "ground_state": {"method": "r²SCAN+rVV10", "program": "dft", "energy_above_hull_meV_per_atom": 16, "magnetic_order": "none"}, "notes_on_the_results": {"notes": ["The supercell has 56 atoms and repeats every 12.7 Å, with the crystal's lattice held. The vacancy is made by removing Cl⁻, against a uniform background charge, so no polaron goes with it. PET-MAD was tried first, but didn't reach the saddle of a hop that might decide the barrier.", "As the potential relaxes it in this supercell, without DFT, the vacancy can rest in several forms. The lowest turned up only along one of the paths, and is split, with one Cl between two empty sites that lie 4.63 Å apart (that Cl has 1 Pt at 2.31 Å, 1 more Pt at 2.82 Å and 4 K at 3.34 Å). Another, which is 0.15 eV higher, is split, with one Cl between two empty sites that lie 4.04 Å apart (that Cl has 2 Pt at 2.38 Å and 2 K at 3.08 Å). Another, which is 0.17 eV higher, is on a single site.", "The potential, which knows no charge, moves atoms of another element by over 0.7 Å, so DFT also started the charged vacancy without that move. The two starts ended differently. At its last step, settled or not, the one without the move lay 0.55 eV above the lowest form in r²SCAN+rVV10.", "For the lowest vacancy and 1 of the other forms, DFT's energy is that of a structure which the potential relaxed and DFT didn't, since DFT's forces on it were already small. The path also needs 2 other kinds of hop, with lower saddles, which this calculation left to the potential.", "The barrier isn't corrected for the strain between the defect and its periodic copies, which is often worth 0.1 eV. The potential's correction, from a cell of 224 atoms (19.7 Å), wasn't applied, since the potential misses r²SCAN+rVV10's energy for a form or saddle here by over 0.2 eV. With the larger cell's energies, the potential's own barrier would go from 1.64 to 1.73 eV. No elastic band was run there, and its forms and saddles were only relaxed again, so one of them may have turned into another.", "On the potential's vacancy and saddle, r²SCAN+rVV10 found forces of 0.17 eV/Å (rms). Relaxing the saddle in r²SCAN+rVV10 moved atoms by up to 0.20 Å. That took 1 step for the saddle.", "Of 15 candidate hops, the potential has a finished band for 12. The search dropped 1 of the 15 beforehand, for lying over about 8 eV halfway or for sliding to another resting place. With no correction for the cell's size, it has the limiting hop's top at 1.64 eV. The lowest hops that this calculation left to the potential are one from the plain vacancy to the plain vacancy, of 4.63 Å along ⟨110⟩, with its top at 0.34 eV; one from the split vacancy to the plain vacancy, of 2.08 Å, at 0.42 eV; one from the plain vacancy to the plain vacancy, of 3.27 Å along a, at 0.70 eV. Those with no finished band include one from the plain vacancy to the plain vacancy, of 5.21 Å along ⟨110⟩, whose roughly relaxed middle lies at 2.28 eV.", "The easiest path, which crosses the crystal along c, takes 0.55 eV, by a calculation that rests partly on structures which only the potential PET-MAD relaxed."]}, "run_times": {"this_property": ["The learned potential PET-MAD, relaxations and nudged elastic bands for a vacancy's hops, then single points of the smaller cell in PET-OMat (55 atoms, at least 12 paths, minima and saddles relaxed again with 223 atoms): 35 min on 16 vCPUs (AMD EPYC).", "The learned potential PET-OMat, relaxations and nudged elastic bands for a vacancy's hops, then single points of the smaller cell in PET-MAD (55 atoms, at least 12 paths, minima and saddles relaxed again with 223 atoms): 20 min on 16 vCPUs (AMD EPYC).", "The learned potential PET-OMat, finite-difference Hessian to precondition DFT's steps, 5 runs (55 atoms): 27 to 34 s each on 4 vCPUs (AMD EPYC), summing to 2.5 min.", "r²SCAN+rVV10 single point, 12 runs (55 atoms, 1 k-point, charged cell): 30 to 37 s each on 4 vCPUs (AMD EPYC), summing to 6.7 min.", "Together these used 15 vCPU-hours."]}}